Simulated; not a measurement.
{"subject": "A step of wet etching: the Si–O bond of Si(OH)₂F–OSiH₃, attacked in water by F⁻ with NH₄⁺, with 3 further water molecules", "context": "The cluster is a free molecule that stands for one site of SiO₂, with no lattice to hold it. The etchant is met in ammonium fluoride. Clusters and etchants are crossed systematically, so this needn't be a workable etch, and one step's rate isn't a film's etch rate.", "cluster_smiles": "O[Si:1](O)(F)[O:2][SiH3]", "etchant_smiles": "[F-:3].[NH4+]", "numbered_atoms": "1 is the centre, 2 leaves it, and 3 or an atom like it attacks. Protons on N, O, S and halogens are free to move, so the names are of the starting forms.", "total_charge": 0, "method": {"search": "A learned potential (OrbMol-v2), with a correction for the solvent that we fitted to DFT, searched at random for the complexes, intermediates and saddles, with protons passing directly or by way of the other molecules. It kept only paths on which the named etchant breaks the named bond, though a water may bind the centre too, and which leave the cluster's other bonds whole. So an attack by another of the molecules, on another bond or on a capping group may be faster. Most of that search ran on a quicker network that we taught to copy the potential, which then refined the lowest. All structures are closed shells, so no path by way of radicals, or of the solid's own electrons and holes, was searched.", "structures_and_vibrations": "B3LYP-D4 in PySCF, in a C-PCM continuum of water with SMD's radii (but at least 2 Å for metals), then converged the lowest candidates, followed each saddle downhill to both its ends by relaxations in short steps, and gave the vibrations, by differences of its forces. Its basis is def2-SVP on H to F, and def2-TZVP on heavier atoms without the main groups' f functions, with diffuse functions on N, chalcogens and halogens. Every structure, vibration and energy here is from DFT or beyond. ", "energies": "Final energies are single points by PySCF, in the def2-TZVPD basis with density fitting, in SMD's continuum of water at 25 °C, with SMD18's radii for Br and I and at least 2 Å for each metal. Elements past Kr have def2's scalar-relativistic core potentials, and there is no other relativity, no spin–orbit coupling and no counterpoise correction. The second continuum is C-PCM, with 1.2 times the van der Waals radii (1.32 Å for H, and at least 2.4 Å for metals) and no surface tensions. The values in a vacuum are on the same structures. There most ions with two or more negative charges don't bind their last electrons, which only the basis holds in. CCSD(T) is a composite estimate of its basis limit in a vacuum, with ωB97M-V's solvation energy added: Hartree–Fock in quadruple zeta, MP2's correlation extrapolated from triple and quadruple zeta (both by PySCF), and Psi4's DLPNO-CCSD(T) less its local MP2 in triple zeta, with its normal cut-offs, but for a tight one on pairs and looser ones on triples. The bases are jun-cc-pV(n+d)Z for H, B to F and Al to Cl, cc-pwCVnZ for the d block, and aug-cc-pwCVnZ less its highest diffuse shell for the heavier p block, with core potentials from Cu on. The d block's outer cores and the heavier p block's d shells are correlated, and other cores are frozen. On 14 small reactions of ours, the local approximation was 0.014 eV (0.6% of their mean size) from canonical CCSD(T) on average, and at most 0.04 eV (3%), and bound every complex a little too weakly.", "charges_and_bond_orders": "Charges, Wiberg's bond orders (both in intrinsic atomic orbitals) and frontier levels are ωB97M-V's in SMD. Atoms are numbered by their lines in that point's own structure, and angles are in degrees.", "free_energies": "A free energy adds to each method's energy the zero-point and thermal terms of a rigid rotor and harmonic oscillator, with Grimme's free-rotor entropy for soft modes, at 1 mol/L. Each state is the lowest arrangement that was found for it, with no symmetry number or entropy of conformers, so values are for one bond. Changes of conformer and of hydrogen bonds, the moves of protons away from an intermediate's centre or within the reactants' and products' complexes, and a metal's uptake of water are all taken to be fast.", "barriers_and_rates": "The barrier is the largest rise in free energy along the path, from the separate reactants, their complex, or any intermediate that is reached before that rise's top. B3LYP-D4, with estimated thermal terms, judges which minima off the path are so reached. But where such a minimum seemed deep enough to raise the barrier, and its way in lay within about 30 kJ/mol of that top, ωB97M-V at 25 °C settles it for all methods. Every method's barrier is along the path that is lowest by ωB97M-V, which needn't be its own lowest. Rates are Eyring's, with no tunnelling or recrossing. The continuum is that of pure water at 25 °C at every temperature, which is a rough stand-in for a hot or concentrated bath, and its own entropy is counted in the energy. Bringing molecules together costs a gas's entropy here, so a barrier from the separate reactants probably grows too fast with temperature, by roughly 15 kJ/mol in 100 K, and these rates give no reliable activation energy."}, "known_errors": "These calculations missed their check against measurements, in every method. On 31 measured rates of molecules in water, ωB97M-V's barriers are 13 kJ/mol (17%) off on average, which is over a hundredfold in rate. It orders 49 of 53 clearly different pairs of molecules' rates rightly, but its differences are about as far off as the measured ones are large. Against 19 etch rates of Si, Ge and their compounds, each taken as one site's barrier, it's 27 kJ/mol (30%) off, and orders only 16 of 21 clear pairs rightly, so it doesn't predict selectivities. Its 22 activation energies are 30 kJ/mol (51%) too low on average. No molecule tested an oxidation, fluoride's attack on Si, or any bond of Si or Ge but Si–O, and nothing tested HfO₂, ZrO₂, a low-k film or any III–V compound but AlN. For Si–O bonds, ωB97M-V's barriers are 13 kJ/mol (19%) too high on average for four methylsiloxanes with H₃O⁺ and OH⁻, but 30 (30%) too low against six etch rates of silica. In our own tests, three new searches in place of the one, with an earlier and less thorough way of following them up, moved 102 barriers by 4 kJ/mol (6%) on average, 13 of them by over 10, and by at most 26. Converging and vibrating the structures again in a triple-zeta basis on every atom moved 21 smaller cases' barriers by 1.2 kJ/mol (1.4%) on average, and by at most 4. The forces leave out the grid's response. Adding it, on a finer grid, moved 34 structures' free energies by 0.3 kJ/mol on average (0.4% of a typical barrier), and by at most 3.", "separate_reactants": {"about": "The zero of every level is the cluster alone at 1 mol/L, and the etchant together with its waters at 1 mol/L, each in the continuum. That leaves out the coming together of F⁻ and NH₄⁺ from a dilute bath, whose free energy is −6 kJ/mol by ωB97M-V at 1 mol/L, from three waters round each. The etchant's waters are arranged as in a further search, for forms with fewer hydrogen bonds, whose softer vibrations lower the free energy. ", "cluster": {"centre": "Si2", "centre's_charge": 2.03, "centre's_neighbours": [{"atoms": "Si2–O5", "group": "O(Si), which leaves", "length_ang": 1.601, "bond_order": 0.75, "charge": -1.02, "hydrogen_bonds_accepted": 0}, {"atoms": "Si2–O1", "group": "OH", "length_ang": 1.622, "bond_order": 0.77, "charge": -0.91, "hydrogen_bonds_accepted": 0, "angle_from_the_leaving_atom": 113}, {"atoms": "Si2–O3", "group": "OH", "length_ang": 1.62, "bond_order": 0.77, "charge": -0.91, "hydrogen_bonds_accepted": 0, "angle_from_the_leaving_atom": 109}, {"atoms": "Si2–F4", "group": "F", "length_ang": 1.611, "bond_order": 0.62, "charge": -0.59, "hydrogen_bonds_accepted": 0, "angle_from_the_leaving_atom": 107}], "highest_filled_eV": -11.373, "lowest_empty_eV": 0.613, "imaginary_modes_counted_as_real_per_cm": ["38i"]}, "etchant_with_its_waters": {"molecules": "F⁻ + NH₄⁺ + 3 H₂O", "highest_filled_eV": -11.274, "imaginary_modes_counted_as_real_per_cm": ["50i", "33i", "23i", "15i"]}}, "mechanism": "associative: the centre takes a new group, and the bond breaks afterwards", "lowest_path_found": [{"point": "the reactants' complex", "molecules": "Si₂H₅O₃F + F⁻ + NH₄⁺ + 3 H₂O", "free_energy_at_25_C_kJ_per_mol": {"ωB97M-V": 20.0, "PBE0-D3(BJ)": 9.3, "r²SCAN-D4": 9.8, "LC-ωPBE-D3(BJ)": 20.1, "ωB97M-V in C-PCM": 11.2}, "energy_without_thermal_terms_by_ωB97M-V_kJ_per_mol": -61.0, "centre": "Si2", "centre's_charge": 1.99, "centre's_neighbours": [{"atoms": "Si2–O5", "group": "O(Si), which leaves", "length_ang": 1.615, "bond_order": 0.73, "charge": -1.02, "hydrogen_bonds_accepted": 0}, {"atoms": "Si2–O1", "group": "OH", "length_ang": 1.608, "bond_order": 0.82, "charge": -0.95, "hydrogen_bonds_accepted": 0, "angle_from_the_leaving_atom": 113}, {"atoms": "Si2–O3", "group": "OH", "length_ang": 1.624, "bond_order": 0.76, "charge": -0.92, "hydrogen_bonds_accepted": 1, "angle_from_the_leaving_atom": 108}, {"atoms": "Si2–F4", "group": "F", "length_ang": 1.614, "bond_order": 0.61, "charge": -0.59, "hydrogen_bonds_accepted": 0, "angle_from_the_leaving_atom": 107}]}, {"point": "saddle 1", "what": "Between the two ends of its descents, Si2–F7 forms.", "unstable_mode_per_cm": "171i", "that_mode_mostly_changes": ["Si2–F7"], "free_energy_at_25_C_kJ_per_mol": {"ωB97M-V": 36.6, "PBE0-D3(BJ)": 38.4, "r²SCAN-D4": 32.6, "LC-ωPBE-D3(BJ)": 43.4, "ωB97M-V in C-PCM": 32.4}, "energy_without_thermal_terms_by_ωB97M-V_kJ_per_mol": -48.7, "centre": "Si2", "centre's_charge": 1.96, "centre's_neighbours": [{"atoms": "Si2–O5", "group": "O(Si), which leaves", "length_ang": 1.629, "bond_order": 0.72, "charge": -1.02, "hydrogen_bonds_accepted": 0}, {"atoms": "Si2–O1", "group": "OH", "length_ang": 1.627, "bond_order": 0.78, "charge": -0.92, "hydrogen_bonds_accepted": 0, "angle_from_the_leaving_atom": 117}, {"atoms": "Si2–O3", "group": "OH", "length_ang": 1.651, "bond_order": 0.71, "charge": -0.88, "hydrogen_bonds_accepted": 1, "angle_from_the_leaving_atom": 117}, {"atoms": "Si2–F4", "group": "F", "length_ang": 1.636, "bond_order": 0.57, "charge": -0.62, "hydrogen_bonds_accepted": 0, "angle_from_the_leaving_atom": 100}, {"atoms": "Si2–F7", "group": "F", "length_ang": 2.302, "bond_order": 0.17, "charge": -0.66, "hydrogen_bonds_accepted": 2, "angle_from_the_leaving_atom": 82}]}, {"point": "intermediate 1", "what": "an adduct", "molecules": "Si₂H₅O₃F₂⁻ + NH₄⁺ + 3 H₂O", "free_energy_at_25_C_kJ_per_mol": {"ωB97M-V": 13.1, "PBE0-D3(BJ)": 15.6, "r²SCAN-D4": 10.9, "LC-ωPBE-D3(BJ)": 22.7, "ωB97M-V in C-PCM": 4.6}, "energy_without_thermal_terms_by_ωB97M-V_kJ_per_mol": -78.3, "centre": "Si2", "centre's_charge": 1.95, "centre's_neighbours": [{"atoms": "Si2–O5", "group": "O(Si), which leaves", "length_ang": 1.664, "bond_order": 0.67, "charge": -1.03, "hydrogen_bonds_accepted": 0}, {"atoms": "Si2–O1", "group": "OH", "length_ang": 1.681, "bond_order": 0.68, "charge": -0.89, "hydrogen_bonds_accepted": 1, "angle_from_the_leaving_atom": 119}, {"atoms": "Si2–O3", "group": "OH", "length_ang": 1.684, "bond_order": 0.68, "charge": -0.88, "hydrogen_bonds_accepted": 1, "angle_from_the_leaving_atom": 119}, {"atoms": "Si2–F4", "group": "F", "length_ang": 1.707, "bond_order": 0.48, "charge": -0.64, "hydrogen_bonds_accepted": 1, "angle_from_the_leaving_atom": 91}, {"atoms": "Si2–F7", "group": "F", "length_ang": 1.742, "bond_order": 0.47, "charge": -0.65, "hydrogen_bonds_accepted": 0, "angle_from_the_leaving_atom": 91}]}, {"point": "saddle 2", "what": "Between the two ends of its descents, Si2–O5 breaks.", "unstable_mode_per_cm": "113i", "that_mode_mostly_changes": ["Si2–O5"], "free_energy_at_25_C_kJ_per_mol": {"ωB97M-V": 74.6, "PBE0-D3(BJ)": 69.9, "r²SCAN-D4": 61.2, "LC-ωPBE-D3(BJ)": 85.1, "ωB97M-V in C-PCM": 62.1}, "energy_without_thermal_terms_by_ωB97M-V_kJ_per_mol": -11.6, "centre": "Si2", "centre's_charge": 2.01, "centre's_neighbours": [{"atoms": "Si2–O5", "group": "O(Si), which leaves", "length_ang": 2.581, "bond_order": 0.14, "charge": -1.03, "hydrogen_bonds_accepted": 2}, {"atoms": "Si2–O1", "group": "OH", "length_ang": 1.614, "bond_order": 0.8, "charge": -0.92, "hydrogen_bonds_accepted": 0, "angle_from_the_leaving_atom": 82}, {"atoms": "Si2–O3", "group": "OH", "length_ang": 1.62, "bond_order": 0.78, "charge": -0.9, "hydrogen_bonds_accepted": 1, "angle_from_the_leaving_atom": 82}, {"atoms": "Si2–F4", "group": "F", "length_ang": 1.608, "bond_order": 0.62, "charge": -0.57, "hydrogen_bonds_accepted": 0, "angle_from_the_leaving_atom": 77}, {"atoms": "Si2–F7", "group": "F", "length_ang": 1.626, "bond_order": 0.59, "charge": -0.61, "hydrogen_bonds_accepted": 0, "angle_from_the_leaving_atom": 175}]}, {"point": "the products' complex", "molecules": "SiHO₂F₂⁻ + SiH₄O + NH₄⁺ + 3 H₂O", "free_energy_at_25_C_kJ_per_mol": {"ωB97M-V": 32.9, "PBE0-D3(BJ)": 22.5, "r²SCAN-D4": 21.5, "LC-ωPBE-D3(BJ)": 38.0, "ωB97M-V in C-PCM": 25.5}, "energy_without_thermal_terms_by_ωB97M-V_kJ_per_mol": -45.2, "centre": "Si2", "centre's_charge": 2.0, "centre's_neighbours": [{"atoms": "Si2–O5", "group": "OH(Si), which leaves", "length_ang": 3.689, "bond_order": 0, "charge": -0.91, "hydrogen_bonds_accepted": 1}, {"atoms": "Si2–O1", "group": "OH", "length_ang": 1.62, "bond_order": 0.79, "charge": -0.95, "hydrogen_bonds_accepted": 0}, {"atoms": "Si2–O3", "group": "O", "length_ang": 1.574, "bond_order": 0.95, "charge": -1.05, "hydrogen_bonds_accepted": 3}, {"atoms": "Si2–F4", "group": "F", "length_ang": 1.619, "bond_order": 0.6, "charge": -0.6, "hydrogen_bonds_accepted": 0}, {"atoms": "Si2–F7", "group": "F", "length_ang": 1.621, "bond_order": 0.6, "charge": -0.6, "hydrogen_bonds_accepted": 0}], "imaginary_modes_counted_as_real_per_cm": ["14i"]}], "barrier": {"at_25_C_kJ_per_mol": {"ωB97M-V": 74.6, "PBE0-D3(BJ)": 69.9, "r²SCAN-D4": 61.2, "LC-ωPBE-D3(BJ)": 85.1, "ωB97M-V in C-PCM": 62.1}, "range_over_the_methods_kJ_per_mol": 23.9, "that_range_as_percent_of_ωB97M-V's_barrier": 32, "by_ωB97M-V_it_runs": "from the separate reactants to saddle 2", "its_parts_by_ωB97M-V_kJ_per_mol": {"energy_in_a_vacuum": -101.5, "the_continuum": 89.9, "zero_point_energy": 16.0, "thermal_enthalpy": -10.4, "minus_T_times_entropy": 80.7}, "the_same_rise_by_the_structures'_B3LYP-D4_kJ_per_mol": 76.9}, "rates": [{"celsius": 25, "barrier_by_ωB97M-V_kJ_per_mol": 74.6, "log10_of_the_rate_per_second_with_1_mol_per_L_of_etchant_with_its_parts_together": {"ωB97M-V": -0.3, "PBE0-D3(BJ)": 0.6, "r²SCAN-D4": 2.1, "LC-ωPBE-D3(BJ)": -2.1, "ωB97M-V in C-PCM": 1.9}}, {"celsius": 80, "barrier_by_ωB97M-V_kJ_per_mol": 88.1, "log10_of_the_rate_per_second_with_1_mol_per_L_of_etchant_with_its_parts_together": {"ωB97M-V": -0.2, "PBE0-D3(BJ)": 0.5, "r²SCAN-D4": 1.8, "LC-ωPBE-D3(BJ)": -1.7, "ωB97M-V in C-PCM": 1.7}}], "net_reaction": {"about": "That bond's reaction with the neutral reagent, between separate molecules in the continuum with no explicit water, each at 1 mol/L but for water, which is pure. Against eight measured equilibria, ωB97M-V's net reactions are 28 kJ/mol (109%) too favourable for the four in which HF replaces a borate's OH, and 6 (47%) off on average for the rest. Against the NBS tables (Wagman et al., J. Phys. Chem. Ref. Data 11, Suppl. 2, 1982), ωB97M-V in SMD hydrates a lone HF 14 kJ/mol (43%) too weakly, and a water 4 kJ/mol (16%) too strongly, which by itself makes the side with HF too high.", "smiles": "F + O[Si](O)(F)O[SiH3] >> O[SiH3] + O[Si](O)(F)F", "free_energy_at_25_C_kJ_per_mol": {"ωB97M-V": -25.3, "PBE0-D3(BJ)": -23.9, "r²SCAN-D4": -28.9, "LC-ωPBE-D3(BJ)": -22.0, "CCSD(T)": -24.2, "ωB97M-V in C-PCM": -21.9}, "energy_without_thermal_terms_by_ωB97M-V_kJ_per_mol": -19.7}, "other_saddles_or_held_points": {"about": "These are the structures' own B3LYP-D4 energies, with no thermal terms, above the reactants' complex. None is on the paths above.", "list": [{"between": ["the products' complex", "an adduct"], "is_a_saddle": true, "energy_kJ_per_mol": 87.8, "changing_bonds_ang": ["O–H 1.17", "Si–O 2.02", "N–H 1.33"]}, {"between": ["intermediate 1", "an adduct"], "is_a_saddle": true, "energy_kJ_per_mol": 90.5, "changing_bonds_ang": ["O–H 1.15", "O–H 1.28"]}]}, "starts_in_the_search": 9848, "series": ["Si–OSiH₃, with OH or F on the centre, in which what changes is the number of F groups on the centre", "Si(OH)₂F–OSiH₃ with each etchant"], "structures_ang": {"the separate cluster": ["O -0.941 -0.602 2.108", "Si -0.196 0.343 1.020", "O 1.367 0.497 1.417", "F -0.907 1.789 1.046", "O -0.298 -0.211 -0.478", "Si 0.208 -0.415 -2.037", "H -1.900 -0.738 2.070", "H 1.624 0.772 2.311", "H -0.472 0.583 -2.893", "H -0.159 -1.785 -2.459", "H 1.676 -0.231 -2.105"], "the reactants' complex": ["O -0.283 1.837 1.434", "Si -0.787 0.349 1.778", "O -1.599 -0.391 0.582", "F -1.772 0.525 3.044", "O 0.406 -0.631 2.252", "Si 1.047 -2.135 2.460", "F 1.080 2.134 -0.637", "N 2.184 -0.225 -1.077", "O -2.893 1.003 -1.207", "O -0.096 -1.881 -1.220", "O -0.737 1.990 -2.494", "H 0.282 1.985 0.600", "H -2.147 0.160 -0.064", "H 1.318 -2.339 3.901", "H 0.096 -3.163 1.975", "H 2.311 -2.217 1.693", "H 2.798 -0.492 -0.301", "H 2.728 -0.231 -1.945", "H 1.788 0.744 -0.904", "H 1.396 -0.910 -1.148", "H -3.409 1.735 -0.836", "H -2.144 1.433 -1.704", "H -0.019 -2.799 -0.919", "H -0.684 -1.441 -0.565", "H -0.025 2.095 -1.803", "H -0.839 2.865 -2.896"], "saddle 1": ["O -0.120 -3.121 0.386", "Si -0.363 -1.797 -0.528", "O 0.894 -1.175 -1.399", "F -1.127 -2.503 -1.791", "O -1.530 -0.764 -0.052", "Si -1.940 0.130 1.274", "F 0.812 -0.694 1.115", "N 0.070 2.683 -1.304", "O 1.082 -2.589 2.825", "O 1.734 1.704 0.712", "O 0.261 0.724 -3.320", "H 0.288 -3.031 1.278", "H 1.542 -0.720 -0.837", "H -3.390 0.415 1.135", "H -1.214 1.418 1.307", "H -1.724 -0.624 2.529", "H 0.693 2.347 -0.524", "H 0.086 1.991 -2.092", "H 0.394 3.595 -1.640", "H -0.889 2.781 -0.955", "H 0.433 -2.503 3.539", "H 1.053 -1.722 2.339", "H 1.664 2.212 1.534", "H 1.380 0.799 0.930", "H -0.578 0.470 -3.735", "H 0.488 -0.027 -2.724"], "intermediate 1": ["O 1.702 0.101 -0.600", "Si 0.485 1.260 -0.564", "O -1.143 0.834 -0.621", "F 0.430 1.111 1.136", "O 0.899 2.867 -0.434", "Si 1.208 4.065 -1.518", "F 0.517 1.356 -2.303", "N -0.124 -1.253 2.518", "O -2.309 -1.225 0.709", "O 1.388 -2.455 0.484", "O -1.017 -3.219 -0.702", "H 2.031 -0.067 -1.496", "H -1.495 0.812 -1.523", "H 1.517 5.287 -0.734", "H 0.033 4.340 -2.381", "H 2.377 3.743 -2.373", "H 0.154 -0.269 2.382", "H 0.514 -1.837 1.926", "H -0.079 -1.521 3.505", "H -1.085 -1.354 2.138", "H -3.269 -1.106 0.750", "H -1.950 -0.425 0.244", "H 0.594 -2.801 0.013", "H 1.540 -1.566 0.088", "H -1.584 -2.580 -0.207", "H -1.335 -4.096 -0.439"], "saddle 2": ["O -1.612 -0.040 1.628", "Si -1.032 -1.461 1.129", "O -0.729 -1.729 -0.440", "F -0.058 -2.219 2.160", "O 1.160 -0.108 0.971", "Si 2.283 -0.340 2.113", "F -2.348 -2.395 1.325", "N -0.455 1.515 -2.080", "O -2.552 -0.416 -2.186", "O -0.175 2.049 0.687", "O 1.420 -0.544 -1.522", "H -1.151 0.801 1.382", "H -3.361 -0.205 -1.696", "H 1.742 -0.185 3.496", "H 2.913 -1.692 2.041", "H 3.402 0.647 1.991", "H -0.417 2.247 -2.796", "H -0.420 1.931 -1.126", "H 0.355 0.873 -2.167", "H 0.081 -1.368 -0.890", "H -1.324 0.947 -2.180", "H -2.038 -0.997 -1.586", "H 0.508 1.304 0.814", "H 0.113 2.796 1.232", "H 1.512 -0.327 -0.531", "H 2.184 -1.084 -1.770"], "the products' complex": ["O -2.651 0.804 2.119", "Si -1.095 1.251 2.072", "O -0.191 0.645 0.935", "F -0.505 0.945 3.548", "O -1.130 -0.733 -1.037", "Si -0.235 -1.936 -1.727", "F -1.069 2.871 2.054", "N 1.456 1.907 -0.819", "O 3.351 -0.209 -0.789", "O 1.889 -0.995 1.381", "O -3.609 -0.651 0.092", "H -3.036 0.278 1.362", "H -0.744 -0.198 -0.266", "H -1.102 -2.588 -2.737", "H 0.976 -1.392 -2.394", "H 0.196 -2.940 -0.720", "H 0.770 1.517 -0.112", "H 2.225 1.207 -0.933", "H 1.840 2.798 -0.488", "H 0.987 2.058 -1.717", "H 3.181 -0.812 -1.528", "H 2.865 -0.604 -0.020", "H 1.548 -1.902 1.374", "H 1.088 -0.414 1.268", "H -2.784 -0.752 -0.444", "H -4.221 -0.155 -0.473"]}, "run_times": ["search by a learned potential (OrbMol-v2) plus a model of solvation (26 atoms): 788 s on 32 vCPUs (AMD EPYC).", "convergence of saddles, with the descents to their ends, by B3LYP-D4 in C-PCM water, in PySCF, 4 runs (26 atoms): 420 to 640 s each on 8 vCPUs (AMD EPYC).", "relaxation of the lowest candidates by B3LYP-D4 in C-PCM water, in PySCF, 3 runs (26 atoms): 295 to 599 s each on 8 vCPUs (AMD EPYC, Intel Xeon).", "vibrations by B3LYP-D4 in C-PCM water, in PySCF, 5 runs (26 atoms): 641 to 971 s each on 16 vCPUs (AMD EPYC, Intel Xeon).", "search by a learned potential (OrbMol-v2) plus a model of solvation, 2 runs (11 to 15 atoms): 97 to 397 s each on 16 vCPUs (AMD EPYC).", "relaxation of the lowest candidates by B3LYP-D4 in C-PCM water, in PySCF, 5 runs (2 to 15 atoms): 12 to 236 s each on 4 vCPUs (AMD EPYC).", "vibrations by B3LYP-D4 in C-PCM water, in PySCF, 5 runs (2 to 15 atoms): 7 to 250 s each on 4 vCPUs (AMD EPYC).", "search by a learned potential (OrbMol-v2) plus a model of solvation, 3 runs (2 to 7 atoms): 11 to 118 s each on 4 vCPUs (AMD EPYC).", "def2-TZVPD single points in PySCF, in four functionals in SMD water, and in ωB97M-V also in C-PCM and a vacuum, 10 runs (2 to 26 atoms): 11 to 1,016 s each on 4 vCPUs (AMD EPYC, Intel Xeon)."]}